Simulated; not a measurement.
{"formula": "MgAl2C2", "space_group": "P-3m1", "property": "point defect", "of": {"defect": "Mg vacancy"}, "method": {"name": "r²SCAN supercell at one k-point, searched from several starting structures in PBEsol, corrected for its size, and set against HSE06's band edges", "program": "VASP 6.6.1, with our DFT code for the band edges and the permittivity, and pydefect 0.10.1 for the correction", "known_error": "This sort of defect wasn't checked systematically, but donors' levels deeper than 0.1 eV were 0.4 eV from measured ones on average, and anion vacancies' 0.6 eV; formation energies were 0.5 eV off for Schottky and Frenkel pairs, nearly all in halides, and a like calculation of neutral oxygen vacancies was 0.8 eV off."}, "notes": ["Charges from +2 to −2 were calculated, in a supercell of 90 atoms whose images lie 10.1 Å apart. There, at one mean-value k-point, away from Γ, VASP relaxed 16 defect structures with PBEsol, and then, with r²SCAN, the best at each charge that the defect held. A relaxation stops, often at its first step in the second functional, once it is predicted to gain under 4 meV more in the first or 8 meV in the second, and that gain is counted. One that runs out of steps may have up to 50 meV left. The size correction (after Kumagai and Oba) uses a static permittivity of 15 to 30 by axis.", "Aligned by the mean electrostatic potential, HSE06's valence-band top lies 0.42 eV below r²SCAN's, and its conduction-band bottom 0.04 eV below r²SCAN's, whose gap is 2.12 eV with the supercell's settings. Unless it is said below, a deep level stays put while those edges move, so its depth changes by that edge's shift.", "At a charge of 0 or above, the vacancy's holes can bond the anions around it in many ways. So further starting structures brought those anions together, or moved one towards the empty site. The most promising new structures, if any, were also relaxed in r²SCAN, and count where it finds them clearly lower. A still lower one isn't ruled out.", "The remaining notes are on the crystal's structure and ground state.", "The gap in r²SCAN is typically 20 to 30% too narrow, by our tests."], "caution": "Some of these results are doubtful; see the notes after them.", "structure": {"cell": {"a": 3.373, "c": 5.785}, "sites": [["Mg", "1a", 0, 0, 0], ["Al", "2d", "1/3", "2/3", 0.3506], ["C", "2d", "1/3", "2/3", 0.7296]], "relaxed_in": "r²SCAN", "starting_structure": "a measured one from the Crystallography Open Database"}, "values": {"host_band_gap_eV": 2.49, "stable_charges": [0, -1, -2], "further_charges_may_be_stable": true, "transition_levels": [{"charges": "0/-1", "above_valence_band_eV": 0.02, "below_conduction_band_eV": 2.47, "kind": "shallow acceptor"}, {"charges": "-1/-2", "above_valence_band_eV": 0.09, "below_conduction_band_eV": 2.4, "kind": "shallow acceptor"}], "formation_energy_with_fermi_level_at_valence_band_top_eV": {"+2": 4.8, "0": 4.23, "-1": 4.25, "-2": 4.35}, "formation_energy_with_fermi_level_in_mid_gap_eV": 1.85, "growth_for_these_energies": {"favours_the_defect": "most", "chemical_potentials_from_elements_at_0_K_eV": {"Mg": -0.17}, "in_equilibrium_with": ["elemental C", "solid Al₄C₃ from the Materials Project"]}, "opposite_growth": {"chemical_potentials_from_elements_at_0_K_eV": {"Mg": 0.0}, "in_equilibrium_with": ["elemental Mg"], "adds_to_formation_energy_eV": 0.17}}, "ground_state": {"method": "r²SCAN", "program": "our DFT code", "energy_above_hull_meV_per_atom": 0, "magnetic_order": "none"}, "notes_on_the_results": {"notes": ["The level (0/−1) is shallow: no deeper state of its hole was found by a search that began in PBEsol, and a hydrogen-like model with a calculated band mass of 0.62 free-electron masses binds it by roughly 0.023 eV. The level (−1/−2) is shallow: no deeper state of its hole was found by a search that began in PBEsol, and a hydrogen-like model with a calculated band mass of 0.62 free-electron masses binds it by roughly 0.093 eV. No positive state was found to be stable in the gap (though the crossing (+2/−2) lies only 0.11 eV inside the valence band).", "At a charge of −2, its 6 nearest C (at first 2.50 Å away) move about 0.1 Å outwards, and its 6 nearest Al (at first 2.81 Å away) move about 0.15 Å inwards.", "At a charge of +2 it or the atoms near it can rearrange, but the best such structure that was found misses being stable by 0.57 eV where it comes nearest: one C atom nearby moves 3.0 Å, into the empty site, and then has 1 C at 1.30 Å.", "With the Fermi level at the valence-band top, Al on Mg's site and a distant vacancy of Al together cost 2.1 eV less, so there this vacancy may turn into such a pair.", "With the Fermi level at the valence-band top, the formation energy is 5.45 eV at a charge of +1. By these runs that charge is never stable, and in a larger cell the defect may not keep it.", "With the Fermi level less than 0.32 eV below the conduction-band bottom its energy is below zero, so it would form until it had pushed the Fermi level back.", "Only the nearest neighbours are listed, so longer bonds may be left out. HSE06 often makes so wide a gap too narrow, by a few tenths of an eV or, in the widest, by over 2 eV, so levels may lie further from one edge or both than is given, and one just inside the true gap may be missed. The edges' error also passes into the formation energies of charged states, and of those with a shallow or localised carrier."]}, "run_times": {"this_property": ["Our DFT code, r²SCAN single point (5 atoms, 196 k-points): 5 s on 4 vCPUs (AMD EPYC).", "Our DFT code, HSE06 single point with band energies (5 atoms, 196 k-points, bands at 3 k-points): 16 s on 16 vCPUs (AMD EPYC).", "Our DFT code, r²SCAN single point with band energies (5 atoms, 375 k-points, bands at 4 k-points): 3 s on 4 vCPUs (Intel Xeon 6975P-C).", "Our DFT code, r²SCAN DFPT Γ-point phonons, permittivity and Born charges with their ground state (5 atoms, 196 k-points, further k-points of its own for the field's response): 10 s on 4 vCPUs (AMD EPYC 9R45).", "pydefect, finite-size charge corrections, 16 runs: 1 to 4 s each on 4 vCPUs, summing to 39 s.", "Its runs, timed or not, include those on the perfect crystal, and any on an element, but not those behind its hull of competing phases."]}}